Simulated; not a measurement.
{"formula": "TbMgNi", "space_group": "Cmcm", "property": "vacancy", "of": {"defect": "Tb vacancy", "ends_as": "Ni on Tb's site beside a vacancy of Ni", "charge": 0}, "method": {"name": "r²SCAN supercell, relaxed in a fixed cell", "program": "our DFT code", "known_error": "In 25 pure metals the vacancy's energy was 0.3 eV from the measured one on average and up to 1.1 eV off; no alloy or metallic compound was checked, and of magnetic compounds only two oxides, whose O vacancies were 0.3 and 0.9 eV too high."}, "notes": ["It is in a supercell of 54 atoms that repeats every 10.4 Å.", "The 4f electrons of Tb are held in the core, so their moments are left out, and their number can't change beside a vacancy.", "In the compound the chemical potential of Tb is at most its element's, and wherever it is lower, the vacancy costs less by as much.", "The remaining notes are on the crystal's structure and ground state.", "Tb is calculated as trivalent, with its 4f electrons held in the core, so their moment and levels are left out. Its PAW file is pslibrary's, regenerated with an added f projector that was set by agreement with VASP."], "caution": "The crystal's structure or ground state is in some doubt; see the notes after the results.", "values": {"formation_energy_with_its_atom_put_in_its_element_eV": 3.19, "the_same_with_no_atom_moved_eV": 3.67, "element_as": "hcp Tb (space group P6_3/mmc; taken without spin, though weak 5d moments would lower that metal by about 20 meV per atom in r²SCAN with 4f frozen)", "change_of_net_moment_without_4f_moments_muB": 0.0}, "structure": {"cell": {"a": 3.638, "b": 17.719, "c": 3.937}, "sites": [["Tb", "4c", 0, 0.0868, 0.25], ["Mg", "4c", 0, 0.2966, 0.25], ["Ni", "4c", 0, 0.4577, 0.25]], "relaxed_in": "r²SCAN", "starting_structure": "a calculated one from the Materials Project"}, "ground_state": {"method": "r²SCAN", "program": "our DFT code", "energy_above_hull_meV_per_atom": 0, "magnetic_order_without_4f_moments": "none"}, "notes_on_the_results": {"notes": ["Relaxing moves the nearest atoms: 6 Ni by up to 2.24 Å inwards. That counts only the distance from the site, and the whole move is up to 2.81 Å. One Ni atom moves into the empty site and leaves its own, so the defect is an antisite beside a vacancy of Ni. The distances that shorten by 0.4 Å or more, to under 3.6 Å, are 1 Ni–Ni from 4.40 to 2.45 Å, 1 Ni–Ni from 5.36 to 2.46 Å, 1 Ni–Tb from 4.90 to 3.16 Å, 1 Ni–Ni from 3.94 to 2.51 Å, 1 Ni–Ni from 3.64 to 2.55 Å, 1 Ni–Tb from 5.85 to 3.54 Å and 5 more, which may include new bonds.", "A learned potential (PET-OMat) gave DFT its first guess. It also pushed the atoms around this vacancy to look for other minima, and the lowest that it reached in that way led DFT to the form that counts. Such a search can miss a still lower one. Also relaxed: the same site from its first guess, 0.34 eV higher (its largest move is Mg's 0.19 Å). That comparison is only on the relaxation's coarser k-points.", "The remaining notes are on the crystal's structure and ground state.", "Learned potentials relaxed some other structures of this formula and put them higher, and DFT didn't calculate them, so one may still be lower."]}, "run_times": {"this_property": ["The learned potential PET-OMat, relaxations of a supercell with a vacancy (53 atoms, 1 defect position): 28 s on 16 vCPUs (Intel Xeon).", "Our DFT code, r²SCAN relaxation in a fixed cell, 3 runs (16 k-points, 5 steps): from 29 s (53 atoms) to 78 s (54 atoms) on 16 vCPUs, summing to 2.9 min.", "Our DFT code, r²SCAN single point, 7 runs: from 23 s (53 atoms, 16 k-points) to 7.7 min (53 atoms, 128 k-points) on 16 vCPUs, summing to 22 min.", "Our DFT code, r²SCAN single point (6 atoms, 144 k-points): 30 s on 4 vCPUs (Intel Xeon).", "Together these used 6.9 vCPU-hours.", "Its runs, timed or not, include those on the perfect crystal, but not any shared ones behind its element's energy."]}}